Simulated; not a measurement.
{"formula": "Tl2ZnSiSe4", "space_group": "I-42m", "property": "effective masses", "method": {"name": "r²SCAN+rVV10 without spin–orbit coupling or phonons, as the bare bands' conductivity masses, averaged over each edge's carriers at 300 K", "program": "The DFT code and BoltzTraP2 26.3.1", "known_error": "Without spin–orbit coupling, masses in compounds of Tl, Pb, Bi, Po or At can be far off, and in our tests on two lead chalcogenides were about four times the measured ones or more."}, "notes": ["A carrier's mass is the harmonic mean over directions.", "The distance to the next band is the least at one k-point, among the states within 0.1 eV of the edge.", "Spin–orbit coupling on its heavy atoms can change the masses markedly.", "Coordinates of k are in the reciprocal axes of the conventional cell.", "The remaining notes are on the crystal's structure and ground state.", "Without spin–orbit coupling, a narrow gap in r²SCAN+rVV10 of a compound of Sb, Te, Hg or Tl can be too wide as well as too narrow.", "With spin–orbit coupling a gap in r²SCAN+rVV10 is usually too narrow, so it needn't be nearer the real one than the gap without."], "values": {"electron_mass_mₑ": 0.33, "electron_masses_by_direction_mₑ": {"in the ab plane": 0.46, "along c": 0.21}, "electron_density_of_states_mass_mₑ": 0.34, "effective_density_of_conduction_states_at_300_K_per_cm3": 5e+18, "conduction_bottom_at": "zone-boundary point k = (1, 0, 0)", "distance_to_the_next_conduction_band_eV": 2.12, "hole_mass_mₑ": 0.64, "hole_masses_by_direction_mₑ": {"in the ab plane": 0.46, "along c": 2.9}, "hole_density_of_states_mass_mₑ": 1.3, "effective_density_of_valence_states_at_300_K_per_cm3": 3.6e+19, "valence_top_at": "near k = (0, 0, 0.71)", "distance_to_the_next_valence_band_eV": 0.52}, "structure": {"cell": {"a": 8.006, "c": 6.359}, "sites": [["Tl", "4c", 0, 0.5, 0], ["Zn", "2a", 0, 0, 0], ["Si", "2b", 0, 0, 0.5], ["Se", "8i", 0.1578, 0.1578, 0.2727]], "relaxed_in": "r²SCAN+rVV10", "starting_structure": "a calculated one, made by putting other elements into a structure from the Materials Project or the Crystallography Open Database and relaxing it with the learned potential PET-OMat"}, "ground_state": {"method": "r²SCAN+rVV10", "program": "dft", "energy_above_hull_meV_per_atom": 6, "magnetic_order": "none"}, "run_times": {"this_property": ["r²SCAN+rVV10 single point with band energies (8 atoms, 5×5×5 k-mesh, bands at 36 k-points): 14 s on 4 vCPUs (Intel Xeon).", "r²SCAN+rVV10 single point with band energies, 5 runs (8 atoms, 5×5×5 k-mesh): from 5 s (bands at 174 k-points) to 20 s (bands at 320 k-points) on 16 vCPUs, summing to 59 s.", "BoltzTraP2, band interpolation and Boltzmann transport (8 atoms, 2 bands, 468 irreducible k-points): 11 s on 4 vCPUs (AMD EPYC).", "Together these used 17 vCPU-minutes."]}}